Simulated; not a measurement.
{"formula": "MnSn2", "space_group": "I4/mcm", "property": "orbital make-up of the electronic states", "method": {"name": "r²SCAN, with Löwdin's projections of the states", "program": "our DFT code", "known_error": "In our tests on 61 crystals, our DFT code and VASP agreed within 0.05 eV on a centre and 1 point on a share nine times in ten, but another choice of orbitals often changes a share by 10 to 60% of itself, and typically moves a centre by 0.1 eV, or by 0.3 for an early metal's d and 0.7 for a metal's p."}, "notes": ["Our DFT code projects the states on free atoms' orbitals, made orthogonal by Löwdin's method, and our own script averages over energy, so counts and shares are approximate.", "A shell's centre is the mean energy of the middle 80% of its filled states, over all its element's atoms, and its marks are the means around their 10% and 90% points. Its count includes its share of the bonds, so a formally empty shell has one too.", "Energies are from the Fermi level, and states are counted down to −12 eV, or −17 for Sn 5s and Sn 5p. A shell may have gaps between its marks, so its centre is a mean and needn't be a level. Weight in a distant band can pull a mark far out, and the centre too.", "Densities of states are of both spins, and are converged to about 5%, except beside narrow peaks and in dips. Those at the Fermi level are averaged over about 0.1 eV, so beside a steep edge they take in its tail.", "The rest of the states lies in shells that aren't named, such as most elements' outer s, or in no orbital, as between the atoms. Most metals' empty p shells aren't projected on, so their neighbours' counts and shares take in part of that weight.", "These states are calculated without spin–orbit coupling, which would split Sn 5p.", "The remaining notes are on the crystal's structure and ground state.", "A crystal with this formula and space group has been made, but this one began from another, predicted structure, and needn't have the same arrangement of atoms.", "r²SCAN puts grey tin, the reference for Sn, about 0.1 eV per atom too far below white tin, the metal (against the real difference in Mehl et al., arXiv:2010.07168). So a metal's formation energy can be about 0.1 eV too high for each Sn atom, as our fit to measured intermetallics also finds, with a wide scatter. That changes its energy above the hull only where elemental Sn is a competing phase.", "r²SCAN can give a metal moments that are too large, or that the real one lacks, and can choose the wrong order.", "r²SCAN's large moments on Mn made several metals' volumes over 5% too large in our tests."], "caution": "The crystal's structure or ground state is in some doubt; see the notes after the results.", "structure": {"cell": {"a": 6.701, "c": 11.579}, "sites": [["Mn", "4a", 0, 0, 0.25], ["Mn", "4c", 0, 0, 0], ["Sn", "16l", 0.1612, 0.6612, 0.1311]], "relaxed_in": "r²SCAN", "starting_structure": "a calculated one from the Alexandria database"}, "values": {"filled_shells": {"Mn 3d": {"electrons_per_atom": 5.7, "centre_eV": -3.03, "lower_mark_eV": -4.3, "upper_mark_eV": -1.0}, "Sn 5s": {"electrons_per_atom": 1.6, "centre_eV": -7.18, "lower_mark_eV": -10.2, "upper_mark_eV": -2.3}, "Sn 5p": {"electrons_per_atom": 2.7, "centre_eV": -3.36, "lower_mark_eV": -8.1, "upper_mark_eV": -0.7}}, "states_at_the_fermi_level_per_eV_per_atom": 0.43, "mean_states_per_eV_per_atom_in_ranges_from_the_fermi_level": {"−1.5 to 0 eV": 0.54, "−0.3 to 0 eV": 0.4, "0 to 0.3 eV": 0.49, "0 to 1.5 eV": 0.59}, "shares_at_the_fermi_level_percent": {"Sn 5p": 46, "Mn 3d": 38, "Sn 5s": 8, "the rest": 8}, "states_at_the_fermi_level_per_eV_per_atom_of_its_element": {"Mn 3d": 0.49, "Sn 5s": 0.055, "Sn 5p": 0.29}}, "ground_state": {"method": "r²SCAN", "program": "our DFT code", "energy_above_hull_meV_per_atom": 62, "magnetic_order": "antiferromagnetic"}, "notes_on_the_results": {"notes": ["Within 1.5 eV of the Fermi level the density of states, per eV and atom and averaged over about 0.1 eV, is highest (0.80) at the upper end of that range. Within 1.5 eV of the Fermi level it is lowest (0.39) at −0.20 eV.", "The remaining notes are on the crystal's structure and ground state.", "Another structure of this formula, a measured one (COD 2207460) in space group I4/mcm too but with its atoms arranged differently, lies 12 meV per atom below the crystal.", "In its magnetic order, a distortion shifts atoms by up to 0.03 Å, which is averaged out in the structure that is given."]}, "run_times": {"this_property": ["Our DFT code, r²SCAN single point with density of states (12 atoms, 6×6×6 k-mesh, 12×12×12 k-mesh for the density of states, spin-polarised): 2.1 min on 16 vCPUs (AMD EPYC)."]}}